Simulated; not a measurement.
{"subject": "A step of wet etching: the Si–Si bond of Si(OH)₂–Si on an edge of a ten-atom cage cut from silicon and capped with H, as on a (100) face, attacked in water by OH⁻ with N(CH₃)₄⁺, with 3 further water molecules", "context": "The cluster is a free molecule that stands for one site of silicon, with no lattice to hold it. The etchant is met in concentrated TMAH. Clusters and etchants are crossed systematically, so this needn't be a workable etch, and one step's rate isn't a film's etch rate.", "cluster_smiles": "O[Si:1]1(O)[SiH]2[SiH2][SiH]3[SiH2][SiH]([SiH2]2)[SiH2][SiH:2]1[SiH2]3", "etchant_smiles": "[OH-:3].C[N+](C)(C)C", "numbered_atoms": "1 is the centre, 2 leaves it, and 3 or an atom like it attacks. Protons on N, O, S and halogens are free to move, so the names are of the starting forms.", "total_charge": 0, "method": {"search": "A learned potential (OrbMol-v2), with a correction for the solvent that we fitted to DFT, searched at random for the complexes, intermediates and saddles, with protons passing directly or by way of the other molecules. It kept only paths on which the named etchant breaks the named bond, though a water may bind the centre too, and which leave the cluster's other bonds whole. So an attack by another of the molecules, on another bond or on a capping group may be faster. Most of that search ran on a quicker network that we taught to copy the potential, which then refined the lowest. All structures are closed shells, so no path by way of radicals, or of the solid's own electrons and holes, was searched.", "structures_and_vibrations": "B3LYP-D4 in PySCF, in a C-PCM continuum of water with SMD's radii (but at least 2 Å for metals), then converged the lowest candidates, followed each saddle downhill to both its ends by relaxations in short steps, and gave the vibrations, by differences of its forces. Its basis is def2-SVP on H to F, and def2-TZVP on heavier atoms without the main groups' f functions, with diffuse functions on N, chalcogens and halogens. Every structure, vibration and energy here is from DFT or beyond. ", "energies": "Final energies are single points by PySCF, in the def2-TZVPD basis with density fitting, in SMD's continuum of water at 25 °C, with SMD18's radii for Br and I and at least 2 Å for each metal. Elements past Kr have def2's scalar-relativistic core potentials, and there is no other relativity, no spin–orbit coupling and no counterpoise correction. The second continuum is C-PCM, with 1.2 times the van der Waals radii (1.32 Å for H, and at least 2.4 Å for metals) and no surface tensions. The values in a vacuum are on the same structures. There most ions with two or more negative charges don't bind their last electrons, which only the basis holds in.", "charges_and_bond_orders": "Charges, Wiberg's bond orders (both in intrinsic atomic orbitals) and frontier levels are ωB97M-V's in SMD. Atoms are numbered by their lines in that point's own structure, and angles are in degrees.", "free_energies": "A free energy adds to each method's energy the zero-point and thermal terms of a rigid rotor and harmonic oscillator, with Grimme's free-rotor entropy for soft modes, at 1 mol/L. Each state is the lowest arrangement that was found for it, with no symmetry number or entropy of conformers, so values are for one bond. Changes of conformer and of hydrogen bonds, the moves of protons away from an intermediate's centre or within the reactants' and products' complexes, and a metal's uptake of water are all taken to be fast.", "barriers_and_rates": "The barrier is the largest rise in free energy along the path, from the separate reactants, their complex, or any intermediate that is reached before that rise's top. B3LYP-D4, with estimated thermal terms, judges which minima off the path are so reached. But where such a minimum seemed deep enough to raise the barrier, and its way in lay within about 30 kJ/mol of that top, ωB97M-V at 25 °C settles it for all methods. Every method's barrier is along the path that is lowest by ωB97M-V, which needn't be its own lowest. Rates are Eyring's, with no tunnelling or recrossing. The continuum is that of pure water at 25 °C at every temperature, which is a rough stand-in for a hot or concentrated bath, and its own entropy is counted in the energy. Bringing molecules together costs a gas's entropy here, so a barrier from the separate reactants probably grows too fast with temperature, by roughly 15 kJ/mol in 100 K, and these rates give no reliable activation energy."}, "known_errors": "These calculations missed their check against measurements, in every method. On 31 measured rates of molecules in water, ωB97M-V's barriers are 13 kJ/mol (17%) off on average, which is over a hundredfold in rate. It orders 49 of 53 clearly different pairs of molecules' rates rightly, but its differences are about as far off as the measured ones are large. Against 19 etch rates of Si, Ge and their compounds, each taken as one site's barrier, it's 27 kJ/mol (30%) off, and orders only 16 of 21 clear pairs rightly, so it doesn't predict selectivities. Its 22 activation energies are 30 kJ/mol (51%) too low on average. No molecule tested an oxidation, fluoride's attack on Si, or any bond of Si or Ge but Si–O, and nothing tested HfO₂, ZrO₂, a low-k film or any III–V compound but AlN. For Si–Si and Si–H bonds, ωB97M-V's barriers are 4 kJ/mol (5%) off on average against five etch rates of silicon, in baths with no oxidant. Water's own path also runs in such a bath, so a barrier above water's doesn't mean that this etchant slows the step. In our own tests, three new searches in place of the one, with an earlier and less thorough way of following them up, moved 102 barriers by 4 kJ/mol (6%) on average, 13 of them by over 10, and by at most 26. Converging and vibrating the structures again in a triple-zeta basis on every atom moved 21 smaller cases' barriers by 1.2 kJ/mol (1.4%) on average, and by at most 4. The forces leave out the grid's response. Adding it, on a finer grid, moved 34 structures' free energies by 0.3 kJ/mol on average (0.4% of a typical barrier), and by at most 3.", "separate_reactants": {"about": "The zero of every level is the cluster alone at 1 mol/L, and the etchant together with its waters at 1 mol/L, each in the continuum. That leaves out the coming together of C₄H₁₂N⁺ and OH⁻ from a dilute bath, whose free energy is +6 kJ/mol by ωB97M-V at 1 mol/L, from three waters round each.", "cluster": {"centre": "Si2", "centre's_charge": 1.12, "centre's_neighbours": [{"atoms": "Si2–Si11", "group": "SiH(Si)(Si), which leaves", "length_ang": 2.355, "bond_order": 0.9, "charge": -0.06}, {"atoms": "Si2–O1", "group": "OH", "length_ang": 1.664, "bond_order": 0.76, "charge": -0.9, "hydrogen_bonds_accepted": 0, "angle_from_the_leaving_atom": 111}, {"atoms": "Si2–O3", "group": "OH", "length_ang": 1.664, "bond_order": 0.76, "charge": -0.9, "hydrogen_bonds_accepted": 0, "angle_from_the_leaving_atom": 110}, {"atoms": "Si2–Si4", "group": "SiH(Si)(Si)", "length_ang": 2.343, "bond_order": 0.94, "charge": -0.01, "angle_from_the_leaving_atom": 112}], "highest_filled_eV": -8.979, "lowest_empty_eV": 0.361}, "etchant_with_its_waters": {"molecules": "C₄H₁₂N⁺ + OH⁻ + 3 H₂O", "highest_filled_eV": -9.823}}, "mechanism": "associative: the centre takes a new group, and the bond breaks afterwards", "lowest_path_found": [{"point": "the reactants' complex", "molecules": "Si₁₀H₁₅O₂⁻ + C₄H₁₂N⁺ + 4 H₂O", "free_energy_at_25_C_kJ_per_mol": {"ωB97M-V": -24.9, "PBE0-D3(BJ)": -26.9, "r²SCAN-D4": -28.2, "LC-ωPBE-D3(BJ)": -18.8, "ωB97M-V in C-PCM": -33.5}, "energy_without_thermal_terms_by_ωB97M-V_kJ_per_mol": -100.6, "centre": "Si2", "centre's_charge": 1.15, "centre's_neighbours": [{"atoms": "Si2–Si11", "group": "SiH(Si)(Si), which leaves", "length_ang": 2.363, "bond_order": 0.88, "charge": -0.05}, {"atoms": "Si2–O1", "group": "OH", "length_ang": 1.675, "bond_order": 0.72, "charge": -0.94, "hydrogen_bonds_accepted": 0, "angle_from_the_leaving_atom": 104}, {"atoms": "Si2–O3", "group": "O", "length_ang": 1.6, "bond_order": 0.95, "charge": -1.04, "hydrogen_bonds_accepted": 2, "angle_from_the_leaving_atom": 113}, {"atoms": "Si2–Si4", "group": "SiH(Si)(Si)", "length_ang": 2.374, "bond_order": 0.85, "charge": -0.08, "angle_from_the_leaving_atom": 108}]}, {"point": "saddle 1", "what": "Between the two ends of its descents, Si2–O19 forms.", "unstable_mode_per_cm": "170i", "that_mode_mostly_changes": ["Si2–O19"], "free_energy_at_25_C_kJ_per_mol": {"ωB97M-V": 31.4, "PBE0-D3(BJ)": 35.0, "r²SCAN-D4": 31.3, "LC-ωPBE-D3(BJ)": 38.8, "ωB97M-V in C-PCM": 24.9}, "energy_without_thermal_terms_by_ωB97M-V_kJ_per_mol": -44.4, "centre": "Si2", "centre's_charge": 1.17, "centre's_neighbours": [{"atoms": "Si2–Si11", "group": "SiH(Si)(Si), which leaves", "length_ang": 2.363, "bond_order": 0.88, "charge": -0.04}, {"atoms": "Si2–O1", "group": "OH", "length_ang": 1.667, "bond_order": 0.73, "charge": -0.87, "hydrogen_bonds_accepted": 1, "angle_from_the_leaving_atom": 122}, {"atoms": "Si2–O3", "group": "OH", "length_ang": 1.663, "bond_order": 0.76, "charge": -0.91, "hydrogen_bonds_accepted": 0, "angle_from_the_leaving_atom": 115}, {"atoms": "Si2–Si4", "group": "SiH(Si)(Si)", "length_ang": 2.4, "bond_order": 0.84, "charge": -0.07, "angle_from_the_leaving_atom": 104}, {"atoms": "Si2–O19", "group": "OH", "length_ang": 2.422, "bond_order": 0.19, "charge": -0.9, "hydrogen_bonds_accepted": 2, "angle_from_the_leaving_atom": 80}]}, {"point": "intermediate 1", "what": "an adduct", "molecules": "Si₁₀H₁₇O₃⁻ + C₄H₁₂N⁺ + 3 H₂O", "free_energy_at_25_C_kJ_per_mol": {"ωB97M-V": -6.8, "PBE0-D3(BJ)": 1.3, "r²SCAN-D4": -1.1, "LC-ωPBE-D3(BJ)": 7.7, "ωB97M-V in C-PCM": -13.7}, "energy_without_thermal_terms_by_ωB97M-V_kJ_per_mol": -89.4, "centre": "Si2", "centre's_charge": 1.26, "centre's_neighbours": [{"atoms": "Si2–Si11", "group": "SiH(Si)(Si), which leaves", "length_ang": 2.5, "bond_order": 0.7, "charge": -0.12}, {"atoms": "Si2–O1", "group": "OH", "length_ang": 1.71, "bond_order": 0.66, "charge": -0.87, "hydrogen_bonds_accepted": 1, "angle_from_the_leaving_atom": 85}, {"atoms": "Si2–O3", "group": "OH", "length_ang": 1.79, "bond_order": 0.53, "charge": -0.9, "hydrogen_bonds_accepted": 1, "angle_from_the_leaving_atom": 171}, {"atoms": "Si2–Si4", "group": "SiH(Si)(Si)", "length_ang": 2.385, "bond_order": 0.84, "charge": -0.07, "angle_from_the_leaving_atom": 97}, {"atoms": "Si2–O13", "group": "OH", "length_ang": 1.718, "bond_order": 0.65, "charge": -0.87, "hydrogen_bonds_accepted": 1, "angle_from_the_leaving_atom": 86}], "imaginary_modes_counted_as_real_per_cm": ["8i"]}, {"point": "saddle 2", "what": "Between the two ends of its descents, Si2–Si11 breaks.", "unstable_mode_per_cm": "118i", "that_mode_mostly_changes": ["Si2–Si11"], "free_energy_at_25_C_kJ_per_mol": {"ωB97M-V": -11.8, "PBE0-D3(BJ)": -4.2, "r²SCAN-D4": -6.2, "LC-ωPBE-D3(BJ)": 5.7, "ωB97M-V in C-PCM": -9.9}, "energy_without_thermal_terms_by_ωB97M-V_kJ_per_mol": -84.7, "note": "By ωB97M-V, with the thermal terms, it lies under a neighbouring minimum, and so is no barrier from that side.", "centre": "Si2", "centre's_charge": 1.34, "centre's_neighbours": [{"atoms": "Si2–Si11", "group": "SiH(Si)(Si), which leaves", "length_ang": 2.724, "bond_order": 0.54, "charge": -0.24}, {"atoms": "Si2–O1", "group": "OH", "length_ang": 1.77, "bond_order": 0.54, "charge": -0.86, "hydrogen_bonds_accepted": 2, "angle_from_the_leaving_atom": 173}, {"atoms": "Si2–O3", "group": "OH", "length_ang": 1.696, "bond_order": 0.67, "charge": -0.85, "hydrogen_bonds_accepted": 1, "angle_from_the_leaving_atom": 87}, {"atoms": "Si2–Si4", "group": "SiH(Si)(Si)", "length_ang": 2.361, "bond_order": 0.86, "charge": -0.06, "angle_from_the_leaving_atom": 92}, {"atoms": "Si2–O21", "group": "OH", "length_ang": 1.685, "bond_order": 0.71, "charge": -0.91, "hydrogen_bonds_accepted": 0, "angle_from_the_leaving_atom": 83}], "other_imaginary_modes_counted_as_real_per_cm": ["3i"]}, {"point": "intermediate 2", "what": "an intermediate with the bond broken and a new group on the centre", "molecules": "Si₁₀H₁₇O₃⁻ + C₄H₁₂N⁺ + 3 H₂O", "free_energy_at_25_C_kJ_per_mol": {"ωB97M-V": -48.7, "PBE0-D3(BJ)": -38.0, "r²SCAN-D4": -42.2, "LC-ωPBE-D3(BJ)": -21.0, "ωB97M-V in C-PCM": -61.6}, "energy_without_thermal_terms_by_ωB97M-V_kJ_per_mol": -123.7, "centre": "Si2", "centre's_charge": 1.54, "centre's_neighbours": [{"atoms": "Si2–Si11", "group": "SiH(Si)(Si), which leaves", "length_ang": 4.295, "bond_order": 0, "charge": -0.41}, {"atoms": "Si2–O1", "group": "OH", "length_ang": 1.638, "bond_order": 0.79, "charge": -0.93, "hydrogen_bonds_accepted": 0, "angle_from_the_leaving_atom": 111}, {"atoms": "Si2–O3", "group": "OH", "length_ang": 1.644, "bond_order": 0.75, "charge": -0.89, "hydrogen_bonds_accepted": 1, "angle_from_the_leaving_atom": 42}, {"atoms": "Si2–Si4", "group": "SiH(Si)(Si)", "length_ang": 2.338, "bond_order": 0.9, "charge": -0.07, "angle_from_the_leaving_atom": 76}, {"atoms": "Si2–O19", "group": "OH", "length_ang": 1.67, "bond_order": 0.71, "charge": -0.89, "hydrogen_bonds_accepted": 1, "angle_from_the_leaving_atom": 134}]}, {"point": "saddle 3", "what": "Between the two ends of its descents, H23 moves from O3 to Si11.", "unstable_mode_per_cm": "1475i", "that_mode_mostly_changes": ["O3–H23", "Si11–H23"], "free_energy_at_25_C_kJ_per_mol": {"ωB97M-V": -34.5, "PBE0-D3(BJ)": -31.6, "r²SCAN-D4": -44.5, "LC-ωPBE-D3(BJ)": -16.6, "ωB97M-V in C-PCM": -45.1}, "energy_without_thermal_terms_by_ωB97M-V_kJ_per_mol": -94.4, "centre": "Si2", "centre's_charge": 1.57, "centre's_neighbours": [{"atoms": "Si2–Si11", "group": "SiH(Si)(Si), which leaves", "length_ang": 4.202, "bond_order": 0, "charge": -0.18}, {"atoms": "Si2–O1", "group": "OH", "length_ang": 1.655, "bond_order": 0.73, "charge": -0.95, "hydrogen_bonds_accepted": 0, "angle_from_the_leaving_atom": 114}, {"atoms": "Si2–O3", "group": "OH", "length_ang": 1.604, "bond_order": 0.87, "charge": -0.98, "hydrogen_bonds_accepted": 1, "angle_from_the_leaving_atom": 38}, {"atoms": "Si2–Si4", "group": "SiH(Si)(Si)", "length_ang": 2.358, "bond_order": 0.84, "charge": -0.11, "angle_from_the_leaving_atom": 80}, {"atoms": "Si2–O19", "group": "OH", "length_ang": 1.667, "bond_order": 0.71, "charge": -0.92, "hydrogen_bonds_accepted": 0, "angle_from_the_leaving_atom": 135}], "other_changing_bonds": [{"atoms": "O3–H23", "length_ang": 1.3, "bond_order": 0.33}, {"atoms": "Si11–H23", "length_ang": 1.799, "bond_order": 0.6}]}, {"point": "the products' complex", "molecules": "Si₁₀H₁₇O₃⁻ + C₄H₁₂N⁺ + 3 H₂O", "free_energy_at_25_C_kJ_per_mol": {"ωB97M-V": -109.0, "PBE0-D3(BJ)": -84.7, "r²SCAN-D4": -100.2, "LC-ωPBE-D3(BJ)": -89.8, "ωB97M-V in C-PCM": -109.2}, "energy_without_thermal_terms_by_ωB97M-V_kJ_per_mol": -179.0, "centre": "Si2", "centre's_charge": 1.55, "centre's_neighbours": [{"atoms": "Si2–Si11", "group": "SiH₂(Si)(Si), which leaves", "length_ang": 4.277, "bond_order": 0, "charge": 0.2}, {"atoms": "Si2–O1", "group": "O", "length_ang": 1.591, "bond_order": 0.97, "charge": -1.07, "hydrogen_bonds_accepted": 2}, {"atoms": "Si2–O3", "group": "OH", "length_ang": 1.652, "bond_order": 0.73, "charge": -0.94, "hydrogen_bonds_accepted": 0}, {"atoms": "Si2–Si4", "group": "SiH(Si)(Si)", "length_ang": 2.366, "bond_order": 0.82, "charge": -0.11}, {"atoms": "Si2–O19", "group": "OH", "length_ang": 1.683, "bond_order": 0.67, "charge": -0.93, "hydrogen_bonds_accepted": 0}]}], "barrier": {"at_25_C_kJ_per_mol": {"ωB97M-V": 56.3, "PBE0-D3(BJ)": 61.9, "r²SCAN-D4": 59.6, "LC-ωPBE-D3(BJ)": 57.6, "ωB97M-V in C-PCM": 58.4}, "range_over_the_methods_kJ_per_mol": 5.6, "that_range_as_percent_of_ωB97M-V's_barrier": 10, "by_ωB97M-V_it_runs": "from the reactants' complex to saddle 1", "its_parts_by_ωB97M-V_kJ_per_mol": {"energy_in_a_vacuum": 61.8, "the_continuum": -5.6, "zero_point_energy": -3.6, "thermal_enthalpy": -2.1, "minus_T_times_entropy": 5.8}, "the_same_rise_by_the_structures'_B3LYP-D4_kJ_per_mol": 69.9}, "rates": [{"celsius": 25, "barrier_by_ωB97M-V_kJ_per_mol": 56.3, "log10_of_the_rate_per_second_with_1_mol_per_L_of_etchant_with_its_parts_together": {"ωB97M-V": 2.9, "PBE0-D3(BJ)": 2.0, "r²SCAN-D4": 2.4, "LC-ωPBE-D3(BJ)": 2.7, "ωB97M-V in C-PCM": 2.6}}, {"celsius": 80, "barrier_by_ωB97M-V_kJ_per_mol": 57.1, "log10_of_the_rate_per_second_with_1_mol_per_L_of_etchant_with_its_parts_together": {"ωB97M-V": 4.4, "PBE0-D3(BJ)": 3.6, "r²SCAN-D4": 3.9, "LC-ωPBE-D3(BJ)": 4.2, "ωB97M-V in C-PCM": 4.1}}], "net_reaction": {"about": "That bond's reaction with the neutral reagent, between separate molecules in the continuum with no explicit water, each at 1 mol/L but for water, which is pure. Against eight measured equilibria, ωB97M-V's net reactions are 28 kJ/mol (109%) too favourable for the four in which HF replaces a borate's OH, and 6 (47%) off on average for the rest.", "smiles": "O + O[Si]1(O)[SiH]2[SiH2][SiH]3[SiH2][SiH]([SiH2]2)[SiH2][SiH]1[SiH2]3 >> O[Si](O)(O)[SiH]1[SiH2][SiH]2[SiH2][SiH2][SiH2][SiH]([SiH2]2)[SiH2]1", "free_energy_at_25_C_kJ_per_mol": {"ωB97M-V": -79.0, "PBE0-D3(BJ)": -58.4, "r²SCAN-D4": -73.4, "LC-ωPBE-D3(BJ)": -63.9, "ωB97M-V in C-PCM": -79.3}, "energy_without_thermal_terms_by_ωB97M-V_kJ_per_mol": -101.0}, "other_saddles_or_held_points": {"about": "These are the structures' own B3LYP-D4 energies, with no thermal terms, above the reactants' complex. None is on the paths above.", "list": [{"between": ["the reactants' complex", "intermediate 2"], "is_a_saddle": true, "energy_kJ_per_mol": 103.2, "changing_bonds_ang": ["Si–Si 2.44", "Si–O 2.26", "O–H 1.41", "O–H 1.07"]}]}, "starts_in_the_search": 8970, "series": ["A bond on an edge of a ten-atom cage cut from silicon and capped with H, as on a (100) face, in which what changes is the centre's groups", "Si–Si bonds of a centre with OH in cages cut from silicon, in which what changes is the site", "M(OH)₂–M′ in a ten-atom cage, as on a (100) face, in which what changes is the elements", "Si(OH)₂–Si on an edge of a ten-atom cage cut from silicon and capped with H, as on a (100) face with each etchant"], "structures_ang": {"the separate cluster": ["O 3.555 0.359 -0.351", "Si 2.045 0.842 -0.855", "O 2.138 2.064 -1.981", "Si 0.986 1.760 1.022", "Si -1.147 2.486 0.368", "Si -2.376 0.683 -0.498", "Si -2.572 -0.973 1.155", "Si -0.442 -1.725 1.794", "Si 0.789 0.082 2.650", "Si 0.649 -2.627 -0.079", "Si 0.848 -0.983 -1.741", "Si -1.282 -0.225 -2.367", "H 4.084 -0.214 -0.927", "H 2.368 1.843 -2.897", "H 1.786 2.905 1.550", "H -1.023 3.558 -0.659", "H -1.868 3.056 1.539", "H -3.735 1.155 -0.897", "H -3.371 -2.116 0.630", "H -3.288 -0.421 2.339", "H -0.577 -2.775 2.846", "H 0.098 0.624 3.853", "H 2.142 -0.377 3.068", "H -0.129 -3.788 -0.594", "H 2.000 -3.118 0.308", "H 1.570 -1.532 -2.928", "H -2.090 -1.351 -2.914", "H -1.156 0.807 -3.433"], "the reactants' complex": ["O 2.929 0.283 -1.544", "Si 1.532 0.348 -0.622", "O 0.191 0.182 -1.479", "Si 1.751 -1.364 1.009", "Si 0.188 -1.230 2.753", "Si 0.273 0.905 3.722", "Si 2.391 1.143 4.705", "Si 4.055 0.932 3.061", "Si 3.862 -1.163 2.015", "Si 3.752 2.664 1.505", "Si 1.659 2.439 0.470", "Si -0.009 2.591 2.112", "O 2.804 -1.936 -3.179", "C -4.754 -1.222 -0.240", "N -3.348 -0.927 -0.665", "C -2.793 0.188 0.172", "C -3.337 -0.521 -2.108", "C -2.503 -2.153 -0.487", "O 0.098 -1.575 -3.362", "O -1.111 0.469 -4.922", "O -1.003 2.171 -2.672", "H 2.988 -0.498 -2.148", "H -0.354 2.882 -2.773", "H 1.652 -2.720 0.383", "H 0.513 -2.232 3.811", "H -1.191 -1.526 2.284", "H -0.780 1.032 4.774", "H 2.506 2.473 5.368", "H 2.574 0.102 5.756", "H 5.398 1.059 3.701", "H 4.091 -2.225 3.037", "H 4.941 -1.298 0.995", "H 4.832 2.615 0.479", "H 3.874 3.972 2.212", "H 1.475 3.561 -0.503", "H 0.050 3.914 2.798", "H -1.360 2.480 1.494", "H 1.827 -1.902 -3.341", "H -4.744 -1.517 0.816", "H -5.143 -2.037 -0.861", "H -5.356 -0.316 -0.378", "H -3.406 1.082 0.008", "H -1.757 0.367 -0.137", "H -2.833 -0.115 1.224", "H -3.750 -1.343 -2.704", "H -2.304 -0.318 -2.404", "H -3.950 0.380 -2.221", "H -2.909 -2.950 -1.121", "H -2.535 -2.448 0.568", "H -1.476 -1.914 -0.782", "H 0.101 -0.918 -2.579", "H -0.471 -2.309 -3.086", "H -1.108 1.144 -4.206", "H -0.722 -0.318 -4.484", "H 3.211 -1.824 -4.051", "H -0.514 1.439 -2.173"], "saddle 1": ["O 0.652 -1.701 0.512", "Si -0.972 -1.326 0.531", "O -2.013 -2.527 1.021", "Si -1.363 -1.664 -1.813", "Si -3.668 -1.722 -2.249", "Si -4.625 0.323 -1.621", "Si -3.723 1.964 -3.039", "Si -1.390 2.038 -2.778", "Si -0.456 -0.057 -3.261", "Si -1.012 2.576 -0.531", "Si -1.744 0.874 0.915", "Si -4.076 0.799 0.612", "O -2.588 -2.462 3.752", "C 2.747 0.904 -0.773", "N 3.459 0.999 0.544", "C 4.132 -0.307 0.840", "C 4.488 2.087 0.478", "C 2.470 1.311 1.627", "O -0.574 -1.153 2.914", "O 1.803 -2.045 3.031", "O 2.304 -2.578 -1.508", "H 1.133 -1.796 1.367", "H -2.251 -2.588 1.973", "H -0.824 -2.992 -2.246", "H -3.961 -1.958 -3.694", "H -4.314 -2.831 -1.491", "H -6.109 0.293 -1.781", "H -4.296 3.303 -2.722", "H -4.083 1.648 -4.451", "H -0.821 3.099 -3.661", "H 1.026 0.024 -3.126", "H -0.740 -0.396 -4.687", "H -1.800 3.801 -0.203", "H 0.417 2.916 -0.298", "H -1.506 1.399 2.293", "H -4.680 2.109 0.993", "H -4.683 -0.236 1.498", "H -2.278 -3.234 4.248", "H 2.303 1.879 -1.000", "H 1.967 0.141 -0.689", "H 3.475 0.625 -1.543", "H 3.370 -1.091 0.873", "H 4.857 -0.512 0.044", "H 4.639 -0.225 1.809", "H 5.196 1.848 -0.323", "H 5.005 2.136 1.444", "H 3.978 3.035 0.268", "H 3.008 1.370 2.581", "H 1.991 2.269 1.395", "H 1.724 0.511 1.660", "H -0.582 -0.229 3.198", "H -1.750 -1.901 3.560", "H 0.840 -1.702 3.134", "H 1.770 -2.985 3.264", "H 1.699 -2.251 -0.803", "H 2.431 -1.812 -2.086"], "intermediate 1": ["O -0.587 -0.460 -1.476", "Si -0.898 -1.035 0.104", "O 0.311 -2.321 -0.195", "Si 0.274 -0.253 2.028", "Si 1.065 1.956 1.933", "Si -0.697 3.495 1.822", "Si -1.984 3.282 3.774", "Si -2.855 1.107 3.913", "Si -1.065 -0.406 3.954", "Si -4.128 0.688 1.990", "Si -2.699 0.700 0.128", "Si -1.992 2.932 -0.049", "O -2.145 -2.177 0.411", "C 3.502 -0.620 -0.432", "N 3.659 -0.132 -1.841", "C 3.294 -1.232 -2.792", "C 5.083 0.276 -2.076", "C 2.761 1.048 -2.066", "O -2.319 -1.806 -3.286", "O -0.346 -3.766 -2.474", "O -4.211 -2.550 -1.357", "H 0.185 -0.886 -1.881", "H 0.566 -2.841 0.580", "H 1.482 -1.088 2.335", "H 1.893 2.228 3.145", "H 1.959 2.146 0.756", "H -0.157 4.885 1.731", "H -3.097 4.274 3.761", "H -1.145 3.582 4.970", "H -3.663 0.976 5.164", "H -1.599 -1.794 4.088", "H -0.236 -0.153 5.170", "H -5.232 1.693 1.923", "H -4.790 -0.642 2.149", "H -3.631 0.536 -1.042", "H -1.145 3.132 -1.264", "H -3.118 3.908 -0.166", "H -1.817 -3.090 0.452", "H 2.464 -0.938 -0.290", "H 4.183 -1.466 -0.280", "H 3.750 0.200 0.251", "H 3.964 -2.081 -2.614", "H 3.410 -0.860 -3.817", "H 2.254 -1.525 -2.606", "H 5.176 0.636 -3.107", "H 5.726 -0.597 -1.915", "H 5.337 1.073 -1.367", "H 2.869 1.372 -3.107", "H 1.729 0.746 -1.861", "H 3.062 1.848 -1.380", "H -3.069 -2.064 -2.704", "H -1.794 -1.196 -2.726", "H -1.041 -3.180 -2.840", "H -0.076 -3.312 -1.640", "H -4.889 -1.871 -1.222", "H -3.533 -2.376 -0.658"], "saddle 2": ["O -3.084 -0.293 0.932", "Si -1.477 0.154 1.523", "O -0.849 -1.117 0.592", "Si -1.574 2.345 0.648", "Si -1.293 4.035 2.256", "Si 0.920 4.262 2.995", "Si 2.307 4.649 1.141", "Si 2.178 2.834 -0.343", "Si -0.042 2.731 -1.090", "Si 2.730 0.874 0.818", "Si 1.061 0.514 2.447", "Si 1.494 2.226 4.001", "O -1.373 -3.814 0.934", "C -0.536 -3.093 -2.650", "N 0.841 -2.504 -2.730", "C 0.751 -1.011 -2.638", "C 1.475 -2.887 -4.033", "C 1.675 -3.029 -1.599", "O -4.021 -2.879 1.310", "O -3.073 -0.456 -1.831", "O -1.822 -0.110 3.151", "H -3.790 0.321 1.182", "H 0.117 -1.139 0.566", "H -2.919 2.623 0.040", "H -2.178 3.768 3.428", "H -1.757 5.322 1.658", "H 1.018 5.416 3.939", "H 3.715 4.832 1.601", "H 1.907 5.910 0.452", "H 3.081 3.087 -1.507", "H -0.195 1.699 -2.151", "H -0.387 4.040 -1.721", "H 4.131 1.012 1.325", "H 2.769 -0.246 -0.169", "H 1.555 -0.729 3.162", "H 2.905 2.299 4.491", "H 0.645 2.074 5.222", "H -0.947 -4.067 1.767", "H -0.452 -4.184 -2.711", "H -0.985 -2.796 -1.696", "H -1.127 -2.707 -3.488", "H 0.282 -0.748 -1.685", "H 1.763 -0.594 -2.692", "H 0.141 -0.647 -3.474", "H 2.480 -2.452 -4.071", "H 0.856 -2.495 -4.849", "H 1.529 -3.981 -4.086", "H 1.740 -4.119 -1.694", "H 1.194 -2.759 -0.653", "H 2.671 -2.577 -1.663", "H -3.739 -1.942 1.189", "H -3.177 -3.369 1.217", "H -3.084 -0.409 -0.846", "H -2.146 -0.626 -2.051", "H -1.161 -2.857 0.824", "H -2.738 -0.390 3.309"], "intermediate 2": ["O -0.438 0.287 2.692", "Si -1.666 -0.006 1.648", "O -1.600 0.914 0.287", "Si -1.673 -2.308 1.235", "Si -3.280 -2.849 -0.401", "Si -2.457 -3.446 -2.517", "Si -0.679 -4.941 -2.198", "Si 1.111 -3.760 -1.249", "Si 0.499 -3.176 0.940", "Si 1.577 -1.857 -2.542", "Si -0.201 -0.323 -2.377", "Si -1.724 -1.547 -3.691", "O -1.972 3.631 0.124", "C 3.206 1.975 -1.187", "N 2.659 1.994 0.208", "C 1.372 2.763 0.225", "C 2.405 0.588 0.665", "C 3.646 2.647 1.126", "O -3.102 0.522 2.317", "O -0.252 2.793 3.681", "O -2.762 3.365 2.763", "H -1.160 3.098 3.424", "H -1.111 0.532 -0.513", "H -2.170 -2.906 2.513", "H -4.081 -3.989 0.136", "H -4.219 -1.696 -0.523", "H -3.569 -4.153 -3.225", "H -1.091 -6.081 -1.329", "H -0.264 -5.522 -3.509", "H 2.291 -4.672 -1.134", "H 0.578 -4.404 1.786", "H 1.478 -2.210 1.514", "H 1.930 -2.366 -3.909", "H 2.864 -1.309 -2.008", "H 0.266 0.657 -3.443", "H -1.273 -2.040 -5.034", "H -2.967 -0.761 -3.985", "H -1.840 2.653 0.101", "H 3.376 3.009 -1.508", "H 2.473 1.488 -1.841", "H 4.147 1.413 -1.186", "H 1.578 3.792 -0.091", "H 0.674 2.281 -0.467", "H 0.967 2.746 1.242", "H 1.648 0.142 0.010", "H 3.345 0.027 0.603", "H 2.039 0.618 1.696", "H 3.222 2.663 2.137", "H 3.830 3.668 0.771", "H 4.575 2.064 1.110", "H -3.051 2.432 2.692", "H -2.686 3.803 -0.508", "H -0.240 2.820 4.650", "H -0.329 1.198 3.079", "H -2.542 3.601 1.831", "H -3.356 0.137 3.169"], "saddle 3": ["O -2.634 0.848 2.575", "Si -1.116 0.345 2.148", "O -0.513 1.142 0.892", "Si -1.177 -1.999 1.898", "Si -3.067 -2.808 0.756", "Si -2.809 -3.096 -1.558", "Si -0.973 -4.523 -1.871", "Si 0.974 -3.417 -1.168", "Si 0.801 -3.028 1.142", "Si 1.205 -1.488 -2.483", "Si -0.522 0.036 -2.001", "Si -2.475 -1.075 -2.707", "O -1.054 3.616 0.157", "C 2.623 2.229 -0.776", "N 3.195 1.872 0.564", "C 2.557 2.723 1.622", "C 2.918 0.427 0.857", "C 4.674 2.108 0.554", "O -0.151 0.679 3.465", "O -4.374 1.058 0.505", "O -3.319 2.919 -1.191", "H -3.999 1.699 -0.152", "H -0.530 0.621 -0.299", "H -1.350 -2.512 3.296", "H -3.414 -4.142 1.330", "H -4.230 -1.916 1.031", "H -4.044 -3.773 -2.060", "H -1.172 -5.787 -1.104", "H -0.847 -4.896 -3.309", "H 2.144 -4.328 -1.366", "H 0.875 -4.368 1.798", "H 1.985 -2.264 1.626", "H 1.255 -1.958 -3.902", "H 2.547 -0.894 -2.209", "H -0.347 1.121 -3.041", "H -2.499 -1.410 -4.165", "H -3.686 -0.230 -2.471", "H -0.830 2.707 0.514", "H 3.095 1.595 -1.535", "H 2.833 3.287 -0.973", "H 1.543 2.051 -0.752", "H 2.756 3.775 1.388", "H 1.480 2.523 1.620", "H 2.994 2.456 2.591", "H 3.387 -0.184 0.077", "H 3.339 0.185 1.839", "H 1.834 0.280 0.858", "H 5.076 1.842 1.539", "H 4.856 3.168 0.340", "H 5.122 1.479 -0.224", "H -3.029 2.528 -2.030", "H -1.268 4.151 0.935", "H -3.295 0.907 1.835", "H -4.454 0.220 0.025", "H -2.484 3.211 -0.740", "H -0.406 0.286 4.313"], "the products' complex": ["O -0.912 1.064 2.067", "Si -2.246 0.238 1.807", "O -3.184 0.763 0.552", "Si -1.923 -2.087 1.508", "Si -3.689 -2.874 0.178", "Si -3.249 -2.640 -2.114", "Si -1.474 -4.113 -2.554", "Si 0.472 -3.271 -1.549", "Si 0.143 -2.940 0.761", "Si 0.996 -1.314 -2.730", "Si -0.603 0.290 -2.142", "Si -2.709 -0.471 -2.845", "O -2.482 3.072 -0.735", "C 4.651 1.540 0.164", "N 3.190 1.688 0.463", "C 2.505 2.347 -0.697", "C 2.587 0.335 0.692", "C 3.012 2.526 1.693", "O -3.336 0.315 3.087", "O -0.568 3.460 1.134", "O 0.815 -0.027 3.751", "H 0.169 0.384 3.101", "H -0.545 0.445 -0.670", "H -2.089 -2.740 2.846", "H -3.939 -4.328 0.404", "H -4.944 -2.158 0.542", "H -4.449 -3.083 -2.885", "H -1.813 -5.458 -2.009", "H -1.245 -4.263 -4.018", "H 1.582 -4.259 -1.703", "H 0.277 -4.298 1.365", "H 1.265 -2.129 1.310", "H 0.927 -1.601 -4.190", "H 2.376 -0.849 -2.425", "H -0.309 1.609 -2.767", "H -2.659 -0.530 -4.336", "H -3.788 0.486 -2.483", "H -2.925 1.580 0.058", "H 5.078 2.538 0.010", "H 4.760 0.933 -0.743", "H 5.132 1.045 1.016", "H 2.966 3.328 -0.861", "H 2.631 1.711 -1.581", "H 1.443 2.460 -0.454", "H 2.754 -0.276 -0.202", "H 3.073 -0.122 1.561", "H 1.515 0.457 0.875", "H 1.941 2.615 1.902", "H 3.449 3.515 1.506", "H 3.526 2.032 2.526", "H 1.330 -0.648 3.217", "H -1.784 3.339 -0.080", "H -0.827 4.077 1.834", "H -0.693 2.534 1.534", "H -3.185 3.731 -0.639", "H -2.997 0.021 3.946"]}, "run_times": ["search by a learned potential (OrbMol-v2) plus a model of solvation (56 atoms): 1,339 s on 32 vCPUs (AMD EPYC).", "convergence of saddles, with the descents to their ends, by B3LYP-D4 in C-PCM water, in PySCF, 4 runs (56 atoms): 4,233 to 9,563 s each on 32 vCPUs (AMD EPYC).", "relaxation of the lowest candidates by B3LYP-D4 in C-PCM water, in PySCF, 4 runs (56 atoms): 3,195 to 4,231 s each on 32 vCPUs (AMD EPYC, Intel Xeon).", "vibrations by B3LYP-D4 in C-PCM water, in PySCF, 37 runs (28 to 56 atoms): 949 to 4,728 s each on 32 vCPUs (AMD EPYC, Intel Xeon).", "def2-TZVPD single points in PySCF, in four functionals in SMD water, and in ωB97M-V also in C-PCM and a vacuum, 10 runs (56 atoms): 1,463 to 2,968 s each on 32 vCPUs (AMD EPYC, Intel Xeon).", "search by a learned potential (OrbMol-v2) plus a model of solvation, 3 runs (28 to 31 atoms): 92 to 2,044 s each on 16 vCPUs (AMD EPYC, Intel Xeon).", "relaxation of the lowest candidates by B3LYP-D4 in C-PCM water, in PySCF, 2 runs (28 to 31 atoms): 405 to 1,045 s each on 16 vCPUs (AMD EPYC, Intel Xeon).", "relaxation of the lowest candidates by B3LYP-D4 in C-PCM water, in PySCF (28 atoms): 419 s on 8 vCPUs (AMD EPYC).", "vibrations by B3LYP-D4 in C-PCM water, in PySCF (28 atoms): 659 s on 16 vCPUs (AMD EPYC).", "search by a learned potential (OrbMol-v2) plus a model of solvation (3 atoms): 10 s on 4 vCPUs (AMD EPYC).", "relaxation of the lowest candidates by B3LYP-D4 in C-PCM water, in PySCF (3 atoms): 17 s on 4 vCPUs (AMD EPYC).", "vibrations by B3LYP-D4 in C-PCM water, in PySCF (3 atoms): 7 s on 4 vCPUs (AMD EPYC).", "def2-TZVPD single points in PySCF, in four functionals in SMD water, and in ωB97M-V also in C-PCM and a vacuum, 2 runs (28 to 31 atoms): 810 to 1,056 s each on 8 vCPUs (Intel Xeon).", "def2-TZVPD single points in PySCF, in four functionals in SMD water, and in ωB97M-V also in C-PCM and a vacuum, 2 runs (3 to 28 atoms): 18 to 758 s each on 4 vCPUs (AMD EPYC)."]}